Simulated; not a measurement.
{"formula": "Ti2TaGe6", "space_group": "C222", "property": "optical response and colour of a metal", "method": {"name": "r²SCAN", "program": "dft", "known_error": "In our tests on 21 metals, its reflectance near 633 nm missed the measured one by 4 percentage points in the median, but by 19 to 28 in copper, TiN and AuAl₂, and in an earlier test by 38 in VN."}, "notes": ["The spectrum is that of independent particles, without local fields or spin–orbit coupling. The free electrons' damping isn't calculated, but taken as 0.1 eV. The transitions between bands are smeared by 0.1 eV, and their lifetimes, which would smooth peaks and dips, are left out.", "A reflectance is a flat surface's at normal incidence, and the colour is that of its mirror reflection in daylight. They and ε are means over polarisations. The film is free-standing and has that mean ε, and the sunlight is AM1.5G. The sphere is far smaller than the wavelength, and a value for a range is a mean over photon energy.", "The lowest plasmon is taken as the first energy at which ε₁ rises through zero with an ε₂ under 2, or under 5 if that zero is sharp. The strongest peak of energy loss can lie far higher. Over 8 eV ε₁ often grazes zero, so the plasmon can be many eV wide, and another zero could have counted. Its energy hasn't been tested against measurement."], "values": {"unscreened_plasma_energy_of_free_electrons_eV": 4.29, "least_unscreened_plasma_energy_over_polarisations_eV": 4.08, "polarisation_of_plasmon_and_onset": "none, as they are those of the mean ε", "lowest_plasmon_eV": 18.88, "interband_onset_eV": null, "reflectance_percent": {"450 nm": 56, "550 nm": 56, "633 nm": 56, "650 nm": 56}, "permittivity_at_633_nm": {"ε1": 9.1, "ε2": 28}, "interband_ε2": {"0.5 eV": 41, "0.75 eV": 33, "1 eV": 31, "1.25 eV": 26, "1.5 eV": 29, "2 eV": 28, "3 eV": 20, "5 eV": 17}, "colour_CIELAB": {"L*": 80, "a*": 0, "b*": 0, "C*": 0}, "sunlight_absorbed_by_an_opaque_piece_percent": 43, "daylight_through_a_10_nm_film_percent": 15, "width_of_hyperbolic_range_eV": 0.0, "absorption_of_a_small_sphere_in_water_um2_per_um3": {"400 to 700 nm": 9.4, "700 to 1350 nm": 4.0}, "mean_interband_ε2_from_800_to_2500_nm": 30}, "structure": {"cell": {"a": 4.932, "b": 8.524, "c": 6.775}, "sites": [["Ti", "4k", 0.25, 0.25, 0.668], ["Ta", "2a", 0, 0, 0], ["Ge", "4g", 0, 0.3334, 0], ["Ge", "8l", 0.2442, 0.4167, 0.3354]], "relaxed_in": "r²SCAN", "starting_structure": "a calculated one from the Alexandria database"}, "ground_state": {"method": "r²SCAN", "program": "dft", "energy_above_hull_meV_per_atom": 47, "magnetic_order": "none"}, "notes_on_the_results": {"notes": ["The free electrons' plasma energy is 4.29 eV (4.4 along a, 4.4 along b and 4.1 along c). The mean ε₁ first rises through zero at 0.83 eV, but with an ε₂ of 35 that is too damped to count as a plasmon. The lowest zero that is sharp, or has little loss, is the plasmon at 18.88 eV.", "The mean ε₂ of the transitions between bands is already over 1 at 0.3 eV, the lowest energy that is looked at, so no onset is given. A clear window, in which it stays under 1 just above the plasmon, is looked for only where the plasmon lies under 5 eV.", "At 633 nm, depending on the polarisation, it reflects 57% along a, 58% along b and 52% along c, a contrast of 6 points.", "The absorption of a small sphere of it in water has no strong, clear peak between 0.5 and 5 eV, but rises to 29 μm² per μm³ by 5 eV. The sphere's plasmon needs ε₁ near −3.5 and a small ε₂.", "From 3.82 eV to 5.15 eV, ε₁ is negative for one polarisation and positive for another, and that is the widest of several such stretches. But to count as hyperbolic it has to be larger in size than ε₂ in both, and no such range is 0.05 eV wide. Within that stretch it comes nearest at 4.80 eV, where ε is 1.4 + 16i along a, 2.4 + 16i along b and −7.1 + 19i along c."]}, "run_times": {"this_property": ["r²SCAN single point with independent-particle optics (9 atoms, 420 k-points, 59 empty bands, k·p interpolation between the k-points): 33 min on 4 vCPUs (AMD EPYC)."]}}